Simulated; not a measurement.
{"formula": "Sb2Te2Se", "space_group": "R-3m", "property": "sound speeds, the Debye temperature, and rough estimates of the thermal conductivity", "method": {"name": "Christoffel's equation for sound, starting from the crystal as relaxed in SCAN", "program": "VASP 6.6.1", "run_in": "SCAN", "by_quantity": ["Debye temperature, longitudinal speed of sound, transverse speed of sound: SCAN, from the elastic constants"], "in_general": "The elastic constants, from strained cells in the ground state's own method, give the speeds and the Debye temperature. Cahill's model gives the conductivity of a glass, and Slack's formula a rough one for the crystal, with no scattering calculated and the anharmonicity guessed from Poisson's ratio. In our test on 51 measured crystals, with r²SCAN's elastic constants, Slack's was typically off by a factor of 2.6, either way. The ground state's own program gives the stresses. Our own scripts fit the elastic constants to them, and apply the published formulas.", "caveats": ["SCAN has no long-range dispersion forces, so any speed that rests on contacts between neutral layers, chains or molecules is unsure."]}, "notes": ["SCAN has no long-range dispersion forces, so any speed that rests on contacts between neutral layers, chains or molecules is unsure."], "caution": "Some of these results are doubtful; see the notes after them.", "values": {"longitudinal_sound_speed_of_a_polycrystal_in_km/s": 2.75, "shear_sound_speed_of_a_polycrystal_in_km/s": 1.62, "Debye_mean_of_the_sound_speeds_in_km/s": 1.67, "highest_sound_speed_in_any_direction_in_km/s": 3.62, "lowest_sound_speed_in_any_direction_in_km/s": 1.24, "acoustic_impedance_of_a_polycrystal_in_MRayl": 16.7, "Debye_temperature_from_the_elastic_constants_in_K": 158, "least_lattice_thermal_conductivity_at_300_K_by_Cahill's_model_in_W/(m_K)": 0.33, "lattice_thermal_conductivity_at_300_K_by_Slack's_formula_in_W/(m_K)": null}, "structure": {"cell": {"a": 4.212, "c": 30.779}, "sites": [["Sb", "6c", 0, 0, 0.3916], ["Te", "6c", 0, 0, 0.2188], ["Se", "3a", 0, 0, 0]], "relaxed_in": "SCAN", "starting_structure": "a measured one from the Crystallography Open Database"}, "notes_on_the_results": {"notes": ["Sound, from the elastic constants by VASP's SCAN: in a polycrystal 2.75 km/s lengthwise and 1.62 in shear, from a bulk modulus of 24.8 GPa, a shear modulus of 16.0 GPa and a density of 6.09 g/cm³. Its acoustic impedance is 16.7 MRayl.", "The three waves' speeds in km/s are 3.58, 2.26 and 1.26 along a; 1.82, 1.39 and 1.39 along c. Over all directions they range from 1.24 to 3.62.", "Debye temperature: 158 K, from a mean speed of 1.67 km/s, which is over the single crystal's directions and weights the slowest waves most.", "Cahill's model gives 0.33 W/(m K) at 300 K for the conductivity that its lattice would have as a glass, which is roughly the least that it could have.", "In SCAN it is a metal, whose electrons carry and scatter heat, so Slack's estimate is left out.", "A strain moves atoms by up to 0.12 Å, so a constant may depend on the strain's size."]}, "run_times": {"this_calculation": ["The learned potential PET-OMat, finite-difference Hessian to precondition DFT's relaxation, 5 runs (5 atoms): 8 to 10 s each on 4 vCPUs, summing to 45 s.", "VASP, SCAN relaxation in a fixed cell for the elastic constants, 5 runs (5 atoms, 16×16×16 k-mesh): from 7.5 min (2 steps) to 80 min (5 steps) on 32 vCPUs, summing to 4.7 h.", "VASP, SCAN single point for the elastic constants (5 atoms, 16×16×16 k-mesh): 10 min on 16 vCPUs (AMD EPYC).", "Together these used 153 vCPU-hours."]}}